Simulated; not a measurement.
{"formula": "C16H20S2Si2", "space_group": "P2_1/c", "property": "spin–orbit splittings at the band edges", "method": {"name": "r²SCAN with spin–orbit coupling", "program": "dft", "known_error": "In our tests on 11 semiconductors with no atom heavier than tellurium, r²SCAN's split-off energies were typically 5% under the measured ones (in Carrier and Wei, arXiv:cond-mat/0403409), while its gaps are usually too narrow, and its spin splittings have had only one test against measurement (Sakano et al., arXiv:1205.3005)."}, "notes": ["The bands, and so the gap, were made self-consistent with spin–orbit coupling, with no atom moved.", "The crystal has an inversion, which with time reversal keeps every level twofold, so no band's spins are split.", "Coordinates of k are in the reciprocal axes of the conventional cell.", "The remaining notes are on the crystal's structure and ground state.", "In a crystal of molecules, the gap in r²SCAN+rVV10 was typically 35 to 45% narrower than by G₀W₀ in our tests."], "values": {"r²SCAN_gap_without_the_coupling_eV": 2.42, "r²SCAN_gap_with_the_coupling_eV": 2.42, "valence_top_at": "near k = (0.5, 0.25, 0)", "conduction_bottom_at": "Γ", "valence_spin_splitting_meV": 0, "valence_spin_splitting_coefficient_α_eV_Å": 0, "conduction_spin_splitting_meV": 0, "conduction_spin_splitting_coefficient_α_eV_Å": 0}, "structure": {"cell": {"a": 15.311, "b": 5.495, "c": 10.601, "beta": 108.67}, "sites": [["Si", "4e", 0.1726, 0.0587, 0.1925], ["C", "4e", 0.093, 0.2213, 0.0454], ["C", "4e", 0.1079, 0.6555, 0.767], ["C", "4e", 0.2401, 0.2164, 0.8173], ["C", "4e", 0.2555, 0.6144, 0.6359], ["C", "4e", 0.316, 0.711, 0.6017], ["C", "4e", 0.3857, 0.6791, 0.0632], ["C", "4e", 0.4219, 0.7435, 0.4662], ["C", "4e", 0.4913, 0.5985, 0.9556], ["H", "4e", 0.0348, 0.2007, 0.57], ["H", "4e", 0.0498, 0.56, 0.7833], ["H", "4e", 0.0652, 0.1001, 0.9604], ["H", "4e", 0.081, 0.6899, 0.2014], ["H", "4e", 0.1294, 0.13, 0.5151], ["H", "4e", 0.1521, 0.7246, 0.8629], ["H", "4e", 0.1978, 0.1282, 0.8696], ["H", "4e", 0.2664, 0.0742, 0.767], ["H", "4e", 0.2981, 0.1966, 0.3918], ["H", "4e", 0.3983, 0.581, 0.4081], ["S", "4e", 0.438, 0.0891, 0.642]], "relaxed_in": "r²SCAN+rVV10", "starting_structure": "a measured one from the Crystallography Open Database"}, "ground_state": {"method": "r²SCAN+rVV10", "program": "dft", "energy_above_hull_meV_per_atom": 228, "magnetic_order": "none"}, "notes_on_the_results": {"notes": ["Without the coupling, neither edge is a threefold level that lies clear of the other bands, so no split-off energy is given.", "The remaining notes are on the crystal's structure and ground state.", "Its volume ends 7% smaller than in the measured structure from which it began. The calculation leaves out thermal and zero-point expansion."]}, "run_times": {"this_property": ["r²SCAN single point, 2 runs (80 atoms): 16 s (18 k-points) and 24 s (48 k-points) on 16 vCPUs (Intel Xeon).", "r²SCAN single point with band energies, 2 runs (80 atoms, 18 k-points): 29 s (bands at 27 k-points) and 46 s (bands at 49 k-points) on 16 vCPUs (Intel Xeon).", "r²SCAN+SOC single point with band energies (80 atoms, 18 k-points, with a search for the band edges over many further k-points): 19 s on 16 vCPUs (AMD EPYC).", "Together these used 36 vCPU-minutes."]}}